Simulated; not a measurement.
{"title": "HF splitting its H–F bond over YF₂ and O, with H₂O as the proton's relay, on fluorinated bixbyite Y₂O₃(111), with 3.1 bridging F per nm²", "sort": "a cation's further halogenation", "process": "chemical etching, by neutral molecules or atoms in a vacuum, with no ions, light or solvent", "equation": "*YF₂ + *O + HF(g) + H₂O(g) → *YF₂–F + *O–H + H₂O(g)", "notation": "A star marks an atom that is bound to the rest of the solid, a dot a dangling bond, and (g) one molecule or atom in the gas. A cation is written with every halogen that touches it, shared ones included, and without its other anions, so that isn't its valence.", "surface": "fluorinated bixbyite Y₂O₃(111), with 3.1 bridging F per nm².", "molecules": ["HF, hydrogen fluoride", "H₂O, water"], "series": [{"series": "A molecule parts over two of the surface's atoms (the etchant: HF; the surface: fluorinated bixbyite Y₂O₃(111), with 3.1 bridging F per nm²; the site: 1; the cation's halogens: F₂; the atoms to which its halves are drawn: Y and O)", "what_changes": "the proton's relay", "here": "H₂O"}, {"series": "A molecule parts over two of the surface's atoms (the etchant: HF; the proton's relay: H₂O; the cation's halogens: F₂; the atoms to which its halves are drawn: a cation and O)", "what_changes": "the surface and its site", "here": "fluorinated bixbyite Y₂O₃(111), with 3.1 bridging F per nm²; site 1, Y and O"}], "method": {"slab": "The slab was cut from the bulk crystal, with 3 trilayers, of which the lowest is held. Some of the top layer's O were each exchanged for two F, at places that were sought with the learned potential PET-MAD and ranked in r²SCAN+rVV10. Its back has the same ending, which is held too. For this record DFT relaxed all but the 43 held atoms of the slab's 126 (Y₄₈O₆₆F₁₂), in a periodic cell of 14.97 by 14.97 Å at 120° (1.94 nm²) that is 25 Å high.", "dft": "Plane-wave PAW DFT, with a cutoff of 570 eV (around which the plane waves fade out), the Γ point alone, Gaussian smearing of 0.01 eV and a dipole correction. Each gas is one molecule in a box, at the same cutoff. Structures were converged on r²SCAN+rVV10's own forces, to 0.03 eV/Å unless a doubt says otherwise, by our optimiser, in which a learned potential only chooses the next point. Each energy is then a single point with a search for lower electronic states, magnetic ones included. The values in HSE06-D3(BJ), rev-vdW-DF2, RPBE and ωB97M-V are such single points on r²SCAN+rVV10's structures, and not those methods' own minima or saddles. RPBE has no dispersion term, so can put a state that dispersion binds, as it does a large adsorbed molecule, far too high.", "search": "Paths were searched with the potential PET-MAD (PET-MAD-S 1.6, learned from r²SCAN without spin), with D3(BJ) added. From 4 choices of reacting atoms it relaxed 179 poses with the bonds half made, tried to climb from 29 of them to saddles, and drove the bonds from 16 other starts, and found 22 paths, repeats included. One of the lowest paths was then tried in DFT. A lower path, or another reaction altogether, may exist. Any barrier between the gas and the path's start wasn't searched for in DFT. Beside those counts, a second search from 40 new starts, with another learned potential, offered DFT two further paths. The lowest product was also sought by a second search, from new starts.", "zero_point_terms": "They are harmonic, from the vibrations of 14 atoms at and around the reacting bonds, with all the others held."}, "known_errors": ["This sort of step hasn't been checked against measurements. Where 17 saddles from the same search were set against experiments, mostly for small molecules on silicon and metals, r²SCAN+rVV10's energy from the gas was off by 0.38 eV on average (70% of their mean size), and too low in 16.", "In a random 44 steps with a whole barrier, a harder search from another seed moved that by a mean 0.04 eV (3%), and lowered no highest saddle by over 0.05 eV, but in two it found only a barrier 0.3 or 0.5 eV (5 or 48%) higher. Of eight with a partial or stray path, it lowered one by 1.05 eV (75% of those barriers' mean). Of 11 with no barrier, it gave a saddle in one. ", "Energies are electronic ones, extrapolated to no smearing, with no zero-point, thermal or entropy terms and no spin–orbit coupling. They hold for this slab and coverage, and the slab's size wasn't varied for this case."], "reacting_bonds": {"mechanism_searched": "The molecule's F goes to Y. Its H goes to O. The proton goes by way of H₂O, which takes it and gives up one of its own.", "site_and_mechanism": "over two bonded atoms", "bonds_to_form": ["Y111–F127", "O129–H128", "O118–H130"], "bonds_to_break": ["F127–H128", "O129–H130"], "bonds_free_to_break_or_stay": ["Y111–O118"]}, "outcome": "No barrier was found along this path. DFT followed it downhill to the reacted state. It starts 0.79 eV below the reactants apart, with the gas's nearest atom 2.5 Å from one of the surface's. The gas can also stay whole, as the adsorbed complex, and the barrier from that is unknown. The step's largest rise is from the path's end to the products apart.", "values": [{"quantity": "barrier from the path's start to its end", "definition": "No saddle was found, in r²SCAN+rVV10. The other methods didn't test that.", "eV": {"r²SCAN+rVV10": 0.0}}, {"quantity": "largest rise", "definition": "Each method's own largest rise from one state to a later one, between the reactants and the products, among the states that it calculated. In r²SCAN+rVV10 it's from the path's end to the products apart.", "eV": {"r²SCAN+rVV10": 1.15, "HSE06-D3(BJ)": 1.05, "rev-vdW-DF2": 1.0, "RPBE": 0.58, "ωB97M-V": 1.12}, "agreement": "The slab's 4 methods with dispersion span 0.15 eV, or 13% of r²SCAN+rVV10's value.", "zero_point_term_to_add_eV": {"r²SCAN+rVV10": -0.1}}, {"quantity": "adsorption energy", "definition": "The energy of the adsorbed complex less that of the reactants apart. It's negative where the gas binds, before it reacts. Only places near the reacting sites were searched.", "eV": {"HSE06-D3(BJ)": -2.01, "rev-vdW-DF2": -1.84, "RPBE": -1.17, "ωB97M-V": -1.89}, "zero_point_term_to_add_eV": {"r²SCAN+rVV10": 0.16}}, {"quantity": "reaction energy", "definition": "The energy of the products apart less that of the reactants apart. It's negative where the step releases energy. The surface after was relaxed from this path's end, and may not be in its lowest form.", "eV": {"r²SCAN+rVV10": -1.67, "HSE06-D3(BJ)": -1.59, "rev-vdW-DF2": -1.47, "RPBE": -1.13, "ωB97M-V": -1.62}, "agreement": "The slab's 4 methods with dispersion agree on the sign, and span 0.20 eV, or 12% of r²SCAN+rVV10's value. RPBE, without dispersion, has the same sign as r²SCAN+rVV10.", "zero_point_term_to_add_eV": {"r²SCAN+rVV10": 0.1}}, {"quantity": "reaction energy to the lowest product found", "definition": "The same equation's energy, to the lowest product of a separate search over sites and conformers, which a learned potential proposed and DFT relaxed. No path to that product was calculated. This case's series take this value. Its route or site: over two bonded atoms. In it Y111 is bonded to O88, O92, F126, F121, O118, F127 and O84; O118 is bonded to H130, Y100, Y111 and Y107; F127 is bonded to Y107, Y111 and Y105; H130 is bonded to O118.", "eV": {"r²SCAN+rVV10": -1.78, "HSE06-D3(BJ)": -1.6, "rev-vdW-DF2": -1.53, "RPBE": -1.12, "ωB97M-V": -1.76}, "agreement": "The slab's 4 methods with dispersion agree on the sign, and span 0.25 eV, or 14% of r²SCAN+rVV10's value. RPBE, without dispersion, has the same sign as r²SCAN+rVV10."}, {"quantity": "reaction energy before anything leaves", "definition": "The energy of the path's end less that of the reactants apart.", "eV": {"r²SCAN+rVV10": -2.82, "HSE06-D3(BJ)": -2.64, "rev-vdW-DF2": -2.48, "RPBE": -1.71, "ωB97M-V": -2.74}, "agreement": "The slab's 4 methods with dispersion agree on the sign, and span 0.34 eV, or 12% of r²SCAN+rVV10's value. RPBE, without dispersion, has the same sign as r²SCAN+rVV10.", "zero_point_term_to_add_eV": {"r²SCAN+rVV10": 0.2}}, {"quantity": "desorption energy of what leaves", "definition": "The energy of the products apart less that of the path's end. It includes the surface's relaxation afterwards, and no barrier to it was searched for.", "eV": {"r²SCAN+rVV10": 1.15, "HSE06-D3(BJ)": 1.05, "rev-vdW-DF2": 1.0, "RPBE": 0.58, "ωB97M-V": 1.12}, "agreement": "The slab's 4 methods with dispersion agree on the sign, and span 0.15 eV, or 13% of r²SCAN+rVV10's value. RPBE, without dispersion, has the same sign as r²SCAN+rVV10.", "zero_point_term_to_add_eV": {"r²SCAN+rVV10": -0.1}}], "states": {"about": "All of these are r²SCAN+rVV10's, unless a key names another method. An atom's number is its place in the cell, and a bonded neighbour is any atom within about 1.3 times the sum of the covalent radii, which at a saddle can be a mere contact. Energies count from the surface before the step, with any arriving gas far away. Stiff vibrations are the harmonic ones above 1300 cm⁻¹, of the atoms around the reacting bonds alone. A slab's gap and edges are those of the whole thin slab at its k-points, surface states and underside included, so they aren't the material's own. Where a molecule has no bound empty level, its LUMO is a state of its box. The dipole is the whole cell's, and is positive where its positive end is on top.", "in_order": [{"state": "the surface before the step", "is": "a minimum", "lengths_Å": {"Y111–O118": 2.22}, "bonded_neighbours_Å": {"Y111": "O88 2.13, O118 2.22, O92 2.24, O84 2.36, F126 2.33, F121 2.43", "O118": "Y107 2.20, Y100 2.21, Y111 2.22"}, "bader_charges_e": {"Y111": 2.26, "O118": -1.46}, "gap_eV": {"r²SCAN+rVV10": 4.25, "HSE06-D3(BJ)": 5.17}, "band_edges_from_the_vacuum_eV": {"r²SCAN+rVV10": {"highest_filled": -6.06, "lowest_empty": -1.8}, "HSE06-D3(BJ)": {"highest_filled": -6.76, "lowest_empty": -1.59}}, "dipole_e_Å": 0.07}, {"state": "the first arriving gas", "is": "a molecule of HF", "lengths_Å": {"F127–H128": 0.92}, "stiff_vibrations_per_cm": [4095], "bonded_neighbours_Å": {"F127": "H128 0.92", "H128": "F127 0.92"}, "bader_charges_e": {"F127": -0.72, "H128": 0.72}, "homo_lumo_gap_eV": {"r²SCAN+rVV10": 9.73, "HSE06-D3(BJ)": 10.74}}, {"state": "the second arriving gas", "is": "a molecule of H₂O", "lengths_Å": {"O129–H130": 0.96}, "stiff_vibrations_per_cm": [1643, 3811, 3912], "bonded_neighbours_Å": {"O129": "H130 0.96, H131 0.96", "H130": "O129 0.96"}, "bader_charges_e": {"O129": -1.14, "H130": 0.57}, "homo_lumo_gap_eV": {"r²SCAN+rVV10": 7.22, "HSE06-D3(BJ)": 7.97}}, {"state": "the adsorbed complex", "is": "a minimum off the path, the lowest that was found with the gas whole, which may lie at another site", "lengths_Å": {"O129–H128": 2.83, "F127–H128": 1.08, "O129–H130": 0.98, "F127–Y111": 2.27, "O129–Y97": 2.43}, "stiff_vibrations_per_cm": [1643, 1734, 3467, 3837], "bonded_neighbours_Å": {"Y97": "O94 2.23, O113 2.24, O95 2.27, O73 2.27, O92 2.29, O129 2.43", "Y111": "O88 2.16, O118 2.21, O92 2.26, O84 2.27, F127 2.27, F121 2.41", "F127": "H128 1.08, Y111 2.27", "H128": "F127 1.08, F126 1.19", "O129": "H131 0.96, H130 0.98, Y97 2.43", "H130": "O129 0.98"}, "bader_charges_e": {"Y97": 2.21, "Y111": 2.24, "F127": -0.79, "H128": 0.73, "O129": -1.25, "H130": 0.65, "sum over the atoms from the gas": -0.05}, "gap_eV": {"r²SCAN+rVV10": 4.3, "HSE06-D3(BJ)": 5.21}, "dipole_e_Å": 0.05, "other_bonds_since_the_reactants": "Y97–O129 and F126–H128 formed, and Y97–F126 and Y111–F126 parted"}, {"state": "the path's start", "is": "no minimum, but the point from which DFT's free relaxation began, as the potential's search placed it", "energy_eV": -0.79, "lengths_Å": {"Y111–F127": 3.68, "O129–H128": 1.62, "O118–H130": 2.54, "F127–H128": 0.95, "O129–H130": 0.97, "Y111–O118": 2.25}}, {"state": "the path's end", "is": "a minimum", "energy_eV": -2.82, "lengths_Å": {"Y111–F127": 2.14, "O129–H128": 1.01, "O118–H130": 0.97, "F127–H128": 1.51, "O129–H130": 2.35, "Y111–O118": 2.46}, "stiff_vibrations_per_cm": [1648, 2896, 3780, 3872], "bonded_neighbours_Å": {"Y111": "F127 2.14, F121 2.42, F126 2.42, O88 2.18, O92 2.22, O84 2.45, O118 2.46", "O118": "H130 0.97, Y100 2.28, Y107 2.34, Y111 2.46", "F127": "Y111 2.14", "H128": "O129 1.01", "O129": "H131 0.96, H128 1.01, Y107 2.46", "H130": "O118 0.97"}, "bader_charges_e": {"Y111": 2.29, "O118": -1.35, "F127": -0.8, "H128": 0.67, "O129": -1.28, "H130": 0.58}, "gap_eV": {"r²SCAN+rVV10": 4.27, "HSE06-D3(BJ)": 5.19}, "dipole_e_Å": -0.05, "other_bonds_since_the_reactants": "Y107–O129 formed"}, {"state": "the surface after the step", "is": "a minimum", "lengths_Å": {"Y111–F127": 2.09, "O118–H130": 0.98, "Y111–O118": 2.52}, "stiff_vibrations_per_cm": [3466], "bonded_neighbours_Å": {"Y111": "F127 2.09, F126 2.40, F121 2.43, O88 2.19, O92 2.22, O84 2.43, O118 2.52", "O118": "H130 0.98, Y107 2.28, Y100 2.30, Y111 2.52", "F127": "Y111 2.09", "H130": "O118 0.98"}, "bader_charges_e": {"Y111": 2.28, "O118": -1.4, "F127": -0.8, "H130": 0.62}, "gap_eV": {"r²SCAN+rVV10": 4.27, "HSE06-D3(BJ)": 5.19}, "band_edges_from_the_vacuum_eV": {"r²SCAN+rVV10": {"highest_filled": -6.38, "lowest_empty": -2.12}, "HSE06-D3(BJ)": {"highest_filled": -7.09, "lowest_empty": -1.91}}, "dipole_e_Å": -0.31}, {"state": "the leaving gas", "is": "a molecule of H₂O", "lengths_Å": {"O129–H128": 0.96}, "stiff_vibrations_per_cm": [1642, 3811, 3915], "bonded_neighbours_Å": {"H128": "O129 0.96", "O129": "H128 0.96, H131 0.96"}, "bader_charges_e": {"H128": 0.57, "O129": -1.14}, "homo_lumo_gap_eV": {"r²SCAN+rVV10": 7.22, "HSE06-D3(BJ)": 7.97}}]}, "structures": {"about": "Positions in Å of the reacting groups and the atoms that hold them, with the vacuum along +z. The minima and saddles are r²SCAN+rVV10's. The slab is periodic in its plane, so two bonded atoms may be printed a cell apart.", "the path's start": "O84 1.67 1.12 12.36; O88 3.44 4.23 12.59; O92 0.27 4.12 12.52; Y100 3.61 -0.04 13.22; Y107 5.44 3.32 13.55; Y111 1.93 3.11 13.63; O118 3.79 1.98 14.22; F121 -0.08 2.02 14.39; F126 1.85 5.28 14.52; F127 1.41 3.48 17.25; H128 2.27 3.15 17.50; O129 3.76 2.53 17.59; H130 3.91 2.06 16.75; H131 3.95 1.90 18.29", "the path's end": "O84 1.70 1.09 12.37; O88 3.46 4.21 12.69; O92 0.26 4.11 12.53; Y100 3.59 -0.19 13.10; Y107 5.50 3.45 13.62; Y111 1.86 3.14 13.71; O118 3.90 1.82 14.14; F121 -0.17 2.00 14.36; F126 1.72 5.45 14.43; F127 2.18 3.04 15.83; H128 3.56 3.60 16.01; O129 4.52 3.86 15.84; H130 3.96 1.71 15.09; H131 4.74 4.63 16.38"}, "run_times": ["search for the step's paths with the learned potential PET-MAD and D3(BJ) (131 atoms): 3,227 s on 16 vCPUs (Intel Xeon).", "starts for a second search with the learned potential PET-MAD and D3(BJ) (131 atoms): 303 s on 8 vCPUs (AMD EPYC).", "searches for saddles and their ends with a learned potential, and not DFT (131 atoms): 146 s on one shared H100.", "single points on a second search's paths with the learned potential PET-MAD and D3(BJ) (131 atoms): 349 s on 4 vCPUs (Intel Xeon).", "r²SCAN+rVV10 relaxation, with the learned potential PET-MAD choosing the steps, 7 runs (126 to 131 atoms): 64 to 325 s each on 16 vCPUs (AMD EPYC, AMD EPYC 9755, Intel Xeon).", "r²SCAN+rVV10 single point, with a search for lower electronic states, 9 runs (126 to 131 atoms): 125 to 435 s each on 16 vCPUs (AMD EPYC, AMD EPYC 9755, Intel Xeon, Intel Xeon 6975P-C, Intel Xeon Platinum 8488C).", "r²SCAN+rVV10 relaxation of a molecule in the DFT code, with the learned potential PET-MAD choosing the steps, 3 runs (2 to 3 atoms): 11 to 29 s each on 8 vCPUs (AMD EPYC, Intel Xeon).", "r²SCAN+rVV10 single point of a molecule in the DFT code, with a search for lower electronic states, 3 runs (2 to 3 atoms): 12 to 43 s each on 8 vCPUs (AMD EPYC, Intel Xeon).", "r²SCAN+rVV10 search for saddles and their ends in the DFT code, with the learned potential PET-MAD choosing the steps (131 atoms): 755 s on 16 vCPUs (AMD EPYC 9755).", "search for the lowest product with the learned potential PET-MAD and D3(BJ), 2 runs (128 to 131 atoms): 415 to 600 s each on 16 vCPUs (AMD EPYC).", "first guesses at the step's saddles with the learned potential PET-MAD and D3(BJ) (128 atoms): 451 s on 16 vCPUs (AMD EPYC).", "relaxations with a learned potential, and not DFT (128 atoms): 47 s on one shared H100.", "checks of the proposed structures with the learned potential PET-MAD and D3(BJ) (128 atoms): 36 s on 8 vCPUs (AMD EPYC).", "rev-vdW-DF2 single point, with a search for lower electronic states, 2 runs (126 to 128 atoms): 92 to 114 s each on 16 vCPUs (Intel Xeon).", "RPBE single point, with a search for lower electronic states, 2 runs (126 to 128 atoms): 45 to 68 s each on 16 vCPUs (AMD EPYC).", "HSE06-D3(BJ) single point, with a search for lower electronic states, 2 runs (126 to 128 atoms): 415 to 466 s each on 16 vCPUs (AMD EPYC).", "ωB97M-V single point, with a search for lower electronic states, 2 runs (126 to 128 atoms): 1,788 to 1,952 s each on 16 vCPUs (AMD EPYC).", "rev-vdW-DF2 single point of a molecule in the DFT code, with a search for lower electronic states, 3 runs (2 to 3 atoms): 9 to 23 s each on 8 vCPUs (AMD EPYC, Intel Xeon).", "RPBE single point of a molecule in the DFT code, with a search for lower electronic states, 3 runs (2 to 3 atoms): 6 to 11 s each on 8 vCPUs (AMD EPYC, Intel Xeon).", "HSE06-D3(BJ) single point of a molecule in the DFT code, with a search for lower electronic states, 3 runs (2 to 3 atoms): 12 to 48 s each on 8 vCPUs (AMD EPYC, Intel Xeon).", "ωB97M-V single point of a molecule in the DFT code, with a search for lower electronic states, 3 runs (2 to 3 atoms): 30 to 122 s each on 8 vCPUs (AMD EPYC, Intel Xeon).", "rev-vdW-DF2 single points on 3 structures in the DFT code, with a search for lower electronic states (131 atoms): 317 s on 16 vCPUs (Intel Xeon).", "RPBE single points on 3 structures in the DFT code, with a search for lower electronic states (131 atoms): 239 s on 16 vCPUs (Intel Xeon).", "HSE06-D3(BJ) single points on 3 structures in the DFT code, with a search for lower electronic states (131 atoms): 2,712 s on 16 vCPUs (Intel Xeon 6975P-C).", "ωB97M-V single points on 3 structures in the DFT code, with a search for lower electronic states (131 atoms): 7,119 s on 16 vCPUs (AMD EPYC).", "r²SCAN+rVV10 force constants by finite differences in the DFT code, 4 runs (126 to 131 atoms): 880 to 3,202 s each on 16 vCPUs (AMD EPYC, Intel Xeon).", "r²SCAN+rVV10 force constants by finite differences in the DFT code, 3 runs (2 to 3 atoms): 25 to 77 s each on 8 vCPUs (AMD EPYC, Intel Xeon)."]}